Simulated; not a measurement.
{"formula": "K4OF2", "space_group": "Pbam", "property": "band gap", "method": {"name": "HSE06, without phonons or spin–orbit coupling, but for the values that name the coupling", "program": "dft", "known_error": "In our tests on 150 semiconductors to which it gave 1 to 4 eV, HSE06 missed the measured gap by 0.3 eV on average, and was up to about 1 eV too narrow in ionic ones."}, "notes": ["Coordinates of k are in the reciprocal axes of the conventional cell."], "structure": {"cell": {"a": 6.599, "b": 11.005, "c": 3.982}, "sites": [["K", "4g", 0.1516, 0.2119, 0], ["K", "4h", 0.2416, 0.9606, 0.5], ["O", "2a", 0, 0, 0], ["F", "4h", 0.0728, 0.685, 0.5]], "relaxed_in": "r²SCAN", "starting_structure": "a calculated one from the Alexandria database"}, "values": {"band_gap_eV": 3.2, "gap_type": "indirect", "valence_top_at": "zone-boundary point k = (0, 0, 0.5)", "conduction_bottom_at": "Γ", "least_direct_gap_eV": 3.3, "least_direct_gap_at": "Γ", "band_gap_with_spin_orbit_eV": 3.19}, "ground_state": {"method": "r²SCAN", "program": "dft", "energy_above_hull_meV_per_atom": 32, "band_gap_eV": 2.31, "magnetic_order": "none"}, "notes_on_the_results": {"notes": ["The gap with spin–orbit coupling is HSE06's, less the 0.01 eV that the coupling takes from the gap in r²SCAN on this structure."]}, "run_times": {"this_property": ["HSE06 single point with band energies (14 atoms, 30 k-points, bands at 8 k-points): 8 s on 16 vCPUs (AMD EPYC).", "r²SCAN+SOC single point with band energies (14 atoms, 30 k-points, with a search for the band edges over many further k-points): 9 s on 16 vCPUs (AMD EPYC).", "Together these used 4.5 vCPU-minutes.", "Of these, the runs added for a study of the band edges with spin–orbit coupling (methods run: r²SCAN+SOC) used 2.4 vCPU-minutes.", "A calculation may also rest on runs that weren't added for it."]}}